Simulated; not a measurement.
{"formula": "WSi2", "space_group": "I4/mmm", "property": "relaxed structure and ground state", "method": {"name": "LDA", "program": "dft", "in_general": "The crystal is relaxed with density functional theory in a plane-wave PAW code, using LDA, the local density approximation, with spin. DFT starts from a learned potential's guess (PET-MAD or PET-OMat) where that lies near the starting structure, and from the starting structure too where the guess goes far. A few collinear magnetic orders are tried wherever a moment survives, and the relaxation keeps the starting symmetry unless such an order lowers it. All this is at 0 K, for perfectly ordered crystals, without zero-point energy, spin–orbit coupling, a Hubbard U or long-range dispersion forces.", "caveats": ["Its PAW files were made for PBE, and in tests two programs' LDA formation energies typically differed by 0.01 eV per atom, and by 0.02 in oxides."]}, "values": {"volume_Å3_per_atom": 13.14, "density_g_per_cm3": 10.11, "formation_energy_eV_per_atom": -0.439, "band_gap_eV": 0.0, "magnetic_order": "none"}, "structure": {"cell": {"a": 3.186, "c": 7.771}, "sites": [["W", "2a", 0, 0, 0], ["Si", "4e", 0, 0, 0.3347]], "relaxed_in": "LDA", "starting_structure": "a measured one from the Crystallography Open Database", "before_relaxation": {"space_group": "I4/mmm", "cell": {"a": 3.214, "c": 7.83}, "sites": [["W", "2a", 0, 0, 0], ["Si", "4e", 0, 0, 0.3347]]}}, "measured": ["Measured at an unlisted temperature: a = 3.214 Å and c = 7.830 Å (Materials Research Society Symposia Proceedings 646 N4.3.1, 2001; COD 1532195). The relaxed volume is 2.5% smaller. In the measured cell, the relaxed fractional coordinates put every atom within 0.01 Å of its measured place."], "notes_on_the_results": {"notes": ["Relaxed WSi₂: space group I4/mmm, 3 atoms in the primitive cell, 13.14 Å³ per atom, 10.11 g/cm³", "Neighbours: W has 10 Si (8 at 2.59 and 2 at 2.60 Å) and 4 W at 3.19 Å. Si has 5 Si (1 at 2.57 and 4 at 2.61 Å) and 5 W (4 at 2.59 and 1 at 2.60 Å).", "Formation energy: −0.439 eV per atom, from bcc W (space group Im-3m) and Si (space group Fd-3m).", "Magnetism: no moments. No lower state came from starting with parallel spins.", "Band gap (LDA): none, so it is a metal. Its electrons could fill whole bands, but these overlap the next by at least 1.33 eV. The density of states at the Fermi level, averaged over about 0.1 eV, is 0.07 per eV per atom."]}, "run_times": {"this_calculation": ["LDA single point, 4 runs (3 atoms): from 1 s (864 k-points, light settings) to 4 s (864 k-points, spin-polarised, light settings) on 4 vCPUs (AMD EPYC), summing to 9 s.", "LDA relaxation, 2 runs (3 atoms): 8 s (972 k-points, 5 steps) and 13 s (5,400 k-points, 4 steps) on 4 vCPUs (AMD EPYC).", "LDA single point with band energies (3 atoms, 1,125 k-points, bands at 460 k-points): 3 s on 4 vCPUs (AMD EPYC).", "Together these used 2.2 vCPU-minutes."]}}